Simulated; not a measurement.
{"formula": "Na4UO5", "space_group": "I4/m", "property": "lattice thermal conductivity", "of": {"temperature_K": 300}, "method": {"name": "the phonons' Boltzmann equation with three-phonon, four-phonon and isotope scattering, and wave-like tunnelling between branches, on forces from r²SCAN", "program": "The DFT code, phono3py 4.13 and FourPhonon 1.3, with our own scripts for the force constants", "known_error": "In our test of r²SCAN near 300 K on 44 crystals that are bonded in three dimensions, it lay typically 13% above single crystals' measured values and 50% above polycrystals', and one in ten was off by a factor of 2."}, "notes": ["The crystal is taken as perfectly ordered, and any mixing of its elements on one kind of site, as in a solid solution, would usually lower the conductivity, and greatly if their masses differ widely.", "The conductivity is a mean over directions, for the perfect lattice as it is at 0 K, whether or not that survives to this temperature.", "The force constants were fitted to the forces in 128 randomly displaced supercells, with Born charges found by perturbation theory with r²SCAN.", "The strongest bonds set the cubic forces' share, which says little of a loosely held atom.", "The carriers' medians are weighted by the heat that each mode carries, and that of the free path needn't be the product of the other two. These medians follow whichever modes still carry the heat, so more scattering can raise them.", "Branches are counted from the lowest at each wavevector.", "The phonons' mesh has 882 wavevectors, and a listed mode's share of the heat is that of all its equivalent wavevectors together. The modes nearest Γ also stand for the longer waves that the mesh misses, so their shares, and those of the lowest frequencies, depend on the mesh. The four-phonon rates are sampled at random, so the lifetime and share of a mode that is scattered mostly that way can be far off.", "Tunnelling between branches is in the conductivity, and is left out of the shares of the heat and of the medians.", "An element's sites are numbered in the order in which the structure lists them.", "Wavevectors q are in the reciprocal axes of the conventional cell.", "The vibrations are calculated without spin–orbit coupling, which can shift them with such heavy atoms.", "The remaining notes are on the crystal's structure and ground state.", "Where empty 5f levels set the gap, that in r²SCAN can be far narrower than a hybrid functional's, and we haven't tested it against measurement.", "With spin–orbit coupling a gap in r²SCAN is usually too narrow, so it needn't be nearer the real one than the gap without."], "structure": {"cell": {"a": 7.487, "c": 4.633}, "sites": [["Na", "8h", 0.1953, 0.4045, 0], ["U", "2a", 0, 0, 0], ["O", "2b", 0, 0, 0.5], ["O", "8h", 0.0795, 0.7418, 0]], "relaxed_in": "r²SCAN", "starting_structure": "a calculated one from the Materials Project"}, "values": {"conductivity_W_per_m_K": 5.1, "conductivity_by_axis_W_per_m_K": {"a": 4.3, "b": 4.3, "c": 6.8}, "isotopically_pure_conductivity_W_per_m_K": 5.1, "conductivity_in_100_nm_grains_W_per_m_K": 3.4, "conductivity_by_axis_within_one_100_nm_grain_W_per_m_K": {"a": 2.6, "b": 2.6, "c": 4.9}, "frequency_below_which_heat_is_carried_in_100_nm_grains_cm-1": {"50%": 77, "90%": 445}, "percent_of_heat_by_the_lowest_three_branches_in_100_nm_grains": 62, "lattice_thermal_diffusivity_mm2_per_s": 1.9, "isochoric_heat_capacity_MJ_per_m3_K": 2.67, "heat_carriers": {"median_free_path_nm": 30, "median_speed_km_per_s": 2.8, "median_lifetime_ps": 11, "percent_of_heat_capacity_that_carries_half_the_heat": 0.71}, "frequency_below_which_heat_is_carried_cm-1": {"50%": 53, "90%": 311}, "percent_of_heat_by_frequency_cm-1": {"0 to 50": 45, "50 to 100": 30, "100 to 150": 2, "150 to 200": 5, "200 to 250": 6, "250 to 300": 2, "300 to 350": 1, "350 to 400": 1, "400 to 450": 2, "450 to 500": 3, "over 500": 4}, "percent_of_heat_by_branch": {"1": 24, "2": 36, "3": 16, "4": 1, "5": 0, "6": 0, "7 to 30": 23}, "modes_that_carry_the_most_heat": [{"branch": 1, "at": "q = (1/7, 0, 0)", "equivalent_wavevectors": 4, "frequency_cm-1": 19, "speed_km_per_s": 2.9, "lifetime_ps": 200, "percent_of_heat": 8.1}, {"branch": 2, "at": "q = (1/7, 1/7, 0)", "equivalent_wavevectors": 4, "frequency_cm-1": 26, "speed_km_per_s": 2.8, "lifetime_ps": 170, "percent_of_heat": 6.0}, {"branch": 1, "at": "q = (0, 0, 1/9)", "equivalent_wavevectors": 2, "frequency_cm-1": 24, "speed_km_per_s": 3.0, "lifetime_ps": 120, "percent_of_heat": 3.9}, {"branch": 2, "at": "q = (0, 0, 1/9)", "equivalent_wavevectors": 2, "frequency_cm-1": 24, "speed_km_per_s": 3.0, "lifetime_ps": 120, "percent_of_heat": 3.9}, {"branch": 2, "at": "q = (1/7, 0, 1/9)", "equivalent_wavevectors": 8, "frequency_cm-1": 30, "speed_km_per_s": 2.9, "lifetime_ps": 42, "percent_of_heat": 3.6}, {"branch": 3, "at": "q = (1/7, 0, 1/9)", "equivalent_wavevectors": 8, "frequency_cm-1": 53, "speed_km_per_s": 5.2, "lifetime_ps": 11, "percent_of_heat": 3.1}, {"branch": 2, "at": "q = (1/7, 2/7, 0)", "equivalent_wavevectors": 4, "frequency_cm-1": 41, "speed_km_per_s": 2.7, "lifetime_ps": 74, "percent_of_heat": 1.9}, {"branch": 3, "at": "q = (1/7, 1/7, 1/9)", "equivalent_wavevectors": 8, "frequency_cm-1": 59, "speed_km_per_s": 4.8, "lifetime_ps": 9.9, "percent_of_heat": 1.9}], "heat_capacity_weighted_anharmonic_linewidth_percent_of_frequency": 3.1, "cubic_forces_at_classical_thermal_displacements_percent_of_harmonic": 17, "four_phonon_percent_of_heat_carrying_phonons_scattering": 16, "tunnelling_percent_of_conductivity": 6}, "ground_state": {"method": "r²SCAN", "program": "dft", "energy_above_hull_meV_per_atom": 0, "magnetic_order": "none"}, "notes_on_the_results": {"notes": ["The conductivity would be 25% higher without four-phonon scattering, and unchanged in the relaxation-time approximation.", "Our own correction for the longest sound waves, which phono3py's mesh samples poorly, gives 14% of the conductivity.", "The grains' walls are taken to scatter every phonon. The conductivity in grains includes 0.31 W/(m K) of tunnelling, which was calculated again with the walls' scattering added to the modes' widths. The values by axis within one grain include tunnelling.", "Tunnelling isn't calculated again for the mean values without four-phonon scattering and with one isotope of each element, but is held at 0.31 W/(m K).", "By the fitted force constants, the lowest optical mode at Γ is 119 cm⁻¹, moving the atoms mostly perpendicular to c, with 86% of its kinetic energy on Na and 12% on U; and the lowest mode of the waves that double the cell, at q = (1/2, 1/2, 0), is 51 cm⁻¹, moving the atoms mostly perpendicular to c, with 69% of its kinetic energy on U, 19% on O (15% on O2) and 13% on Na. A mode can be low because its atoms are heavy, so these shares needn't show which atom is held most loosely.", "A separate calculation of its harmonic spectrum, by frozen waves, found no imaginary mode at its own wavevectors.", "The remaining notes are on the crystal's structure and ground state.", "An estimate puts this formula's other structure higher. It rests on a stored DFT result in the DFT code's r²SCAN."]}, "run_times": {"this_property": ["Drawing of randomly displaced supercells: 1 s on 4 vCPUs (Intel Xeon).", "r²SCAN single point, 116 runs: from 10 s (30 atoms, 9 k-points) to 61 s (50 atoms, 2×2×2 k-mesh) on 4 vCPUs (AMD EPYC), summing to 61 min.", "r²SCAN single point, 16 runs (50 atoms): from 14 s to 23 s (both of those: 9 k-points) on 16 vCPUs (AMD EPYC), summing to 5.0 min.", "r²SCAN DFPT permittivity and Born charges with their ground state (10 atoms, 108 k-points, 288-point k-mesh for the field's response in a reduced basis, 720-point k-mesh for the sum of the electric susceptibility): 88 s on 16 vCPUs (AMD EPYC).", "phono3py and FourPhonon, phonon Boltzmann transport with three-phonon scattering and randomly sampled four-phonon processes, after a fit of force constants to given forces (10 atoms, 882 three-phonon q-points): 2.7 min on 16 vCPUs (AMD EPYC).", "Together these used 6.5 vCPU-hours."]}}